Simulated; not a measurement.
{"formula": "LiSrP", "space_group": "P-6m2", "property": "effective masses", "method": {"name": "r²SCAN without spin–orbit coupling or phonons, as the bare bands' conductivity masses, averaged over each edge's carriers at 300 K", "program": "The DFT code and BoltzTraP2 26.3.1", "known_error": "In our tests against HSE06 with spin–orbit coupling, r²SCAN's mean masses were 8% off for the electrons of 12 semiconductors and 13% off for the holes of nine, which were mostly too light."}, "notes": ["A carrier's mass is the harmonic mean over directions.", "The distance to the next band is the least at one k-point, among the states within 0.1 eV of the edge.", "Spin–orbit coupling splits a degenerate valence top, and can make the holes' density-of-states mass lighter.", "The remaining notes are on the crystal's structure and ground state.", "A real form can lie above another if it is made at high pressure or temperature. DFT can also misrank two forms, as r²SCAN puts rutile above anatase, and hcp Co above bcc.", "The gap in r²SCAN is typically 20 to 30% too narrow, by our tests."], "caution": "The crystal's structure or ground state is in some doubt; see the notes after the results.", "structure": {"cell": {"a": 4.283, "c": 4.25}, "sites": [["Li", "1a", 0, 0, 0], ["Sr", "1d", "1/3", "2/3", 0.5], ["P", "1e", "2/3", "1/3", 0]], "relaxed_in": "r²SCAN", "starting_structure": "a calculated one from the Materials Project"}, "values": {"electron_mass_mₑ": 0.94, "electron_masses_by_direction_mₑ": {"in the ab plane": 1.2, "along c": 0.68}, "electron_density_of_states_mass_mₑ": 2.0, "effective_density_of_conduction_states_at_300_K_per_cm3": 6.9e+19, "conduction_bottom_at": "L", "distance_to_the_next_conduction_band_eV": 3.02, "hole_mass_mₑ": 0.66, "hole_masses_by_direction_mₑ": {"in the ab plane": 0.56, "along c": 1.0}, "hole_density_of_states_mass_mₑ": 1.3, "effective_density_of_valence_states_at_300_K_per_cm3": 3.9e+19, "valence_top_at": "A", "distance_to_the_next_valence_band_eV": 0.0}, "ground_state": {"method": "r²SCAN", "program": "dft", "energy_above_hull_meV_per_atom": 89, "magnetic_order": "none"}, "notes_on_the_results": {"notes": ["Two bands meet at the valence top, to within 5 meV.", "The remaining notes are on the crystal's structure and ground state.", "The crystal lies 89 meV per atom above another structure of this formula, one from the Materials Project in space group P6_3/mmc."]}, "run_times": {"this_property": ["r²SCAN single point with band energies, 6 runs (3 atoms, 162 k-points): from 5 s (bands at 84 k-points) to 14 s (bands at 273 k-points) on 4 vCPUs (AMD EPYC), summing to 53 s.", "BoltzTraP2, band interpolation and Boltzmann transport (3 atoms, 4 bands, 601 irreducible k-points): 60 s on 4 vCPUs (Intel Xeon).", "Together these used 7.5 vCPU-minutes."]}}